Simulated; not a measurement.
{"formula": "Tm6Cu16Al7", "space_group": "Fm-3m", "property": "dilute substitutional solute", "of": {"solute": "Mn"}, "method": {"name": "r²SCAN supercell, relaxed in a fixed cell and corrected for its strain", "program": "our DFT code", "known_error": "In pure non-magnetic metals, plain r²SCAN missed 22 measured heats of solution by 0.13 eV on average and up to 0.5, 32 changes of volume by 0.6 Å³ and up to 3.8, with transition metals' the worst, and 18 bindings with a vacancy by 0.07 eV and up to 0.2, and all three heats at saturation were 0.3 to 0.7 eV too high; no compound was checked."}, "notes": ["One atom of Mn took the place of one of Cu or Al or Tm in a supercell of 58 atoms that repeats every 8.6 Å, and the atoms were relaxed in the fixed cell. Each of five unlike sites was calculated.", "No site between the atoms was calculated. Each cell was relaxed again after the Mn had been pushed 0.3 Å off its place, so that no symmetry could hold it. That gained no more than 0.02 eV. A lower form may still have been missed. Zero-point motion and the entropy of vibrations are left out. The 4f electrons of Tm are held in the core, so their moments are left out, and their number can't change.", "An element's sites are numbered in the order in which the structure lists them.", "The remaining notes are on the crystal's structure and ground state.", "Tm is calculated as trivalent, with its 4f electrons held in the core, so their moment and levels are left out. Its PAW file is pslibrary's, regenerated with an added f projector that was set by agreement with VASP."], "structure": {"cell": {"a": 12.138}, "sites": [["Tm", "24e", 0.2878, 0, 0], ["Cu", "32f", 0.1218, 0.1218, 0.1218], ["Cu", "32f", 0.3269, 0.3269, 0.3269], ["Al", "4a", 0, 0, 0], ["Al", "24d", 0, 0.25, 0.25]], "relaxed_in": "r²SCAN", "starting_structure": "a calculated one from the Materials Project"}, "values": {"replaces": "Cu", "site": ["Cu", "32f", 0.1218, 0.1218, 0.1218], "heat_of_solution_from_its_element_eV": 0.15, "chemical_potential_of_the_replaced_atom_for_that_heat_from_its_element_eV": -0.22, "heat_of_solution_at_saturation_eV": 0.21, "change_of_volume_Å3_per_solute_atom": 3.4, "solute_moment_μB": 3.7}, "ground_state": {"method": "r²SCAN", "program": "our DFT code", "energy_above_hull_meV_per_atom": 0, "magnetic_order_without_4f_moments": "none"}, "notes_on_the_results": {"notes": ["Its heat of solution on Cu1 is 0.15 eV, counted from antiferromagnetic δ-Mn (space group Im-3m, lower in r²SCAN than its usual form). That is for the growth of the host that favours the solute most, with a chemical potential, counted from the element at 0 K, of −0.22 eV for Cu, in equilibrium with solid TmCuAl from the Materials Project and solid TmCu₃Al₂ (structure by analogy). The heat would be 0.20 eV on Al2, 0.24 eV on Cu2, 0.30 eV on Al1 and 0.57 eV on Tm, in the growth that favours each. So those differences needn't be site preferences. The Mn prefers the site of Cu1 to that of Al2 by 0.28 eV where the host is grown poorest in Cu, the site of Cu1 to that of Al2 by 0.01 eV where it is poorest in Al, and the site of Cu1 to that of Al2 by 0.12 eV where it is poorest in Tm. At saturation the heat on Cu1 is 0.21 eV, with chemical potentials, counted from the elements at 0 K, of −0.07 eV for Mn and −0.22 eV for Cu, in equilibrium with solid TmCuAl from the Materials Project, solid Mn₂Cu from our own calculations and solid TmCu₃Al₂ (structure by analogy). That heat depends on how stable solid Mn₂Cu and solid TmCu₃Al₂ really are, for which only a predicted structure was used. The higher the heat at saturation, the less dissolves.", "With the Mn on Cu1, relaxing moves the nearest atoms: 4 Al by 0.05 Å outwards on average; 6 Cu by 0.02 Å inwards on average; 3 Tm by 0.06 Å outwards. The Mn stays on the site, and as nearest neighbours has 6 Cu at 2.63 to 2.93 Å, 4 Al at 2.68 Å and 3 Tm at 2.97 Å. By the cell's stress and the host's bulk modulus, each atom of Mn would swell the crystal by 3.4 Å³, or 22% of a mean atom's volume. The Mn has a moment of 3.73 μB. A real solute's may fluctuate or be screened, which this calculation can't show, and its size and heat depend on it. The cell has a net moment of 3.99 μB, along the solute's.", "On Al2 the Mn would change the volume by +0.7 Å³, has a moment of 3.76 μB, and has 8 Cu at 2.50 to 2.67 Å. On Cu2 it would change the volume by +4.5 Å³, has a moment of 3.54 μB, and has 3 Al at 2.54 Å, 6 Cu at 2.63 Å and 2 Tm at 3.03 Å. On Al1 it would change the volume by +2.5 Å³, has a moment of 4.00 μB, and has 8 Cu at 2.58 Å. On Tm it would change the volume by −8.9 Å³, has a moment of 4.21 μB, and has 8 Cu at 2.82 to 3.00 Å and 4 Al at 2.99 Å."]}, "run_times": {"this_property": ["Choice of a supercell: 1 s on 16 vCPUs (AMD EPYC).", "Our DFT code, r²SCAN single point, 13 runs: from 33 s (58 atoms, 25 k-points, spin-polarised) to 30 min (58 atoms, 200 k-points, spin-polarised) on 16 vCPUs, summing to 1.7 h.", "Our DFT code, r²SCAN relaxation in a fixed cell, 20 runs (58 atoms, 25 k-points): from 22 s (5 steps) to 11 min (spin-polarised, 4 steps) on 16 vCPUs, summing to 70 min.", "Together these used 46 vCPU-hours.", "Its runs, timed or not, include those on the perfect crystal, but not any shared ones behind its elements' energies and its competing phases."]}}